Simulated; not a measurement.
{"material": "amorphous C₇₂H₂₈ at 1.732 g/cm³", "family": "covalent amorphous films", "design": {"base": "C", "second": "H", "second_percent": 28, "third": null, "third_percent": 0, "fourth": null, "fourth_percent": 0, "packing": 61}, "nominal_atomic_percent": {"C": 72.0, "H": 28.0}, "method": "One cell of this glass, which learned potentials quenched from the melt and DFT then relaxed. One cell's values scatter about the glass's. Springs hindered gas molecules from forming while it was hot, and where there is Si they also hinder any O from bonding to C or H. The density is an input. So fast a quench leaves far more dangling bonds than a real film has, and the composition may really crystallise or unmix. VASP then calculated the cells in r²SCAN+rVV10 at one k-point, without spin. A cell counts as relaxed if no force is over 0.15 eV/Å. A learned potential proposes how the ions follow a strain or a field, and directions in which it slides are pinned. That can leave one cell's modulus a fifth too high. The moduli are Voigt's averages, an upper bound. Neighbours are counted within 0.4 Å of the sum of their covalent radii but not across four-membered rings, and their means are over the atoms other than hydrogen. The mean bond length averages each kind of bond's median, and leaves out bonds to hydrogen. The formation energy is from the elements' crystals and molecules, whose runs had their own cutoff and k-meshes, with no correction. The electrons' responses are plain r²SCAN's. The spectrum is of independent electrons on a finer mesh, with the empty bands raised by HSE06's shift. The index is at 633 nm, from ε∞ in a finite field, with that spectrum's dispersion. A defect's absorption can pull a cell's index below √ε∞.", "check_against_measurements": {"summary": "Against measurements on deposited films, at their measured densities, this method's mean error, and its root-mean-square error in a change, were: Young's modulus 15% high and 31% (9 cases, and 4 with no value); index 31% high and 76% (10 cases, and 7 with no value); dielectric constant κ 4% low and 23% (13 cases, and 1 with no value). Over amorphous materials of all sorts, they were 1% high and 2% for 50 bond lengths, and 1% high and 13% for 53 coordination numbers. The index did no better than predicting no change. No formation energy or thermal conductivity was compared.", "properties": {"Young's modulus": {"bar": "missed, with an error in a change of 31%, against a bar of 22% and 143% for predicting no change", "least_change_taken_as_resolved": "37%"}, "dielectric constant κ": {"bar": "missed, with an error in a change of 23%, against a bar of 15% and 40% for predicting no change", "least_change_taken_as_resolved": "27%"}, "mean bond length": {"bar": "missed, with an error in a change of 2.7% among films, against a bar of 2% and 22% for predicting no change", "least_change_taken_as_resolved": "4%"}, "mean coordination number": {"bar": "missed, with an error in a change of 13% (15% among films), against a bar of 10% and 69% for predicting no change", "least_change_taken_as_resolved": "17%"}}, "failed": {"refractive index": "an error in a change of 76%, against a bar of 3.5% and 18% for predicting no change"}}, "atoms_in_the_cell": {"C": 88, "H": 34}, "density_g_per_cm3": 1.732, "youngs_modulus_gpa": 117.347, "mean_coordination": 3.136, "mean_bond_length_angstrom": 1.437, "formation_energy_ev_per_atom": 0.286, "pressure_gpa": 0.439, "bulk_modulus_gpa": 78.555, "shear_modulus_gpa": 46.9, "hse06_gap_between_levels_at_gamma_ev": 0.889, "failures": ["It gave no response to a field. Its ε∞ was very uneven or far too large, as a level in the gap can make it, and is left out."], "structure_from_the_learned_potential": {"cubic_cell_side_angstrom": 10.152, "positions_angstrom": {"C": [[3.963, 2.652, 8.932], [4.865, 9.687, 4.486], [7.068, 9.946, 9.206], [5.511, 6.941, 1.718], [4.872, 0.482, 9.839], [0.394, 8.472, 9.76], [7.306, 9.506, 3.867], [9.108, 3.845, 9.734], [0.481, 2.004, 10.006], [6.682, 3.456, 8.953], [7.95, 2.851, 2.338], [5.934, 9.779, 0.006], [1.963, 5.433, 3.273], [0.856, 4.137, 5.738], [9.675, 7.476, 1.584], [8.136, 6.344, 5.71], [10.088, 2.031, 2.753], [6.355, 5.606, 8.155], [5.017, 1.697, 9.119], [7.869, 4.19, 9.233], [1.453, 0.579, 1.56], [3.12, 10.093, 6.094], [10.03, 2.01, 5.386], [7.378, 3.267, 4.76], [8.169, 2.769, 3.774], [4.195, 7.975, 6.17], [8.765, 6.559, 2.292], [5.751, 0.375, 2.274], [4.445, 3.724, 3.527], [2.002, 9.761, 8.542], [8.578, 6.514, 9.14], [2.624, 2.168, 8.921], [1.282, 1.677, 2.466], [2.287, 8.614, 7.757], [6.017, 0.155, 3.749], [3.155, 8.825, 6.624], [0.03, 4.76, 9.479], [9.505, 2.223, 3.984], [0.92, 0.655, 0.328], [0.118, 6.417, 4.615], [1.1, 9.646, 9.601], [5.978, 9.32, 1.424], [3.088, 5.712, 2.605], [3.412, 2.613, 3.515], [2.425, 2.571, 2.618], [9.487, 2.622, 0.325], [1.478, 2.821, 9.384], [4.64, 6.969, 7.029], [0.713, 7.331, 2.2], [2.361, 5.149, 9.746], [2.424, 0.921, 8.144], [1.657, 7.394, 8.035], [0.692, 6.173, 3.179], [8.97, 5.366, 6.297], [8.823, 6.805, 4.582], [3.797, 0.393, 4.913], [0.689, 7.301, 9.033], [9.33, 8.38, 0.46], [3.648, 5.097, 9.351], [3.355, 1.705, 4.668], [9.625, 5.393, 2.589], [5.483, 5.671, 2.382], [4.33, 5.006, 2.731], [7.616, 5.542, 8.804], [1.333, 4.232, 9.521], [8.257, 1.335, 7.703], [8.948, 0.327, 7.067], [2.637, 1.05, 6.797], [5.932, 6.479, 7.031], [0.057, 5.215, 5.6], [5.705, 4.367, 8.505], [6.745, 6.793, 5.858], [9.913, 6.142, 9.234], [8.148, 7.151, 3.412], [7.288, 1.071, 8.683], [8.762, 9.198, 7.624], [5.036, 8.419, 5.101], [6.162, 8.074, 2.138], [2.611, 2.245, 5.89], [6.202, 7.63, 4.834], [4.357, 4.034, 8.781], [1.173, 2.856, 5.67], [6.364, 2.114, 8.982], [7.947, 8.97, 8.73], [8.187, 7.842, 9.661], [9.052, 2.387, 1.68], [9.925, 0.547, 5.912], [6.945, 8.042, 3.523]], "H": [[4.552, 4.02, 4.582], [9.312, 2.555, 5.978], [9.939, 4.887, 1.684], [6.395, 1.182, 1.909], [2.444, 3.333, 1.835], [4.852, 7.091, 0.87], [1.861, 6.541, 7.4], [8.708, 4.704, 7.096], [2.048, 6.056, 0.084], [6.433, 5.279, 2.734], [0.741, 0.171, 6.232], [9.03, 9.368, 0.815], [3.93, 0.347, 0.209], [4.005, 6.733, 7.863], [7.584, 3.109, 5.803], [3.122, 6.597, 1.983], [0.693, 7.218, 5.107], [9.642, 10.047, 5.084], [9.205, 4.702, 3.303], [1.958, 4.602, 3.963], [7.296, 7.682, 0.115], [6.514, 3.864, 4.554], [7.707, 9.543, 4.875], [7.099, 3.312, 1.855], [2.118, 9.917, 1.837], [5.393, 3.253, 3.273], [8.056, 9.9, 3.176], [8.389, 2.372, 7.447], [4.733, 0.756, 2.125], [6.161, 1.142, 4.197], [4.258, 5.963, 9.562], [3.179, 3.087, 6.306], [9.346, 8.371, 7.24], [1.6, 7.916, 1.998]]}}, "structure_relaxed_by_dft": {"cubic_cell_side_angstrom": 10.152, "positions_angstrom": {"C": [[4.047, 2.649, 8.789], [4.689, 9.672, 4.384], [7.08, 9.915, 9.264], [5.563, 6.911, 1.769], [4.869, 0.467, 9.782], [0.501, 8.517, 9.832], [7.196, 9.607, 3.9], [9.217, 3.822, 9.762], [0.652, 2.004, 10.042], [6.773, 3.452, 8.96], [8.057, 2.794, 2.279], [5.901, 9.753, 0.004], [1.935, 5.388, 3.299], [0.763, 4.124, 5.746], [9.741, 7.548, 1.665], [8.139, 6.463, 5.789], [0.013, 1.94, 2.873], [6.434, 5.656, 8.229], [5.069, 1.688, 9.053], [7.963, 4.178, 9.275], [1.54, 0.49, 1.704], [2.886, 10.003, 5.874], [9.921, 1.938, 5.418], [7.391, 3.279, 4.663], [8.159, 2.696, 3.722], [4.172, 8.002, 6.197], [8.771, 6.655, 2.296], [5.694, 0.415, 2.243], [4.437, 3.648, 3.507], [2.007, 9.806, 8.473], [8.653, 6.526, 9.262], [2.69, 2.188, 8.754], [1.485, 1.573, 2.742], [2.234, 8.632, 7.706], [5.87, 0.201, 3.719], [3.05, 8.792, 6.532], [0.119, 4.758, 9.516], [9.464, 2.09, 4.017], [1.132, 0.681, 0.428], [0.094, 6.385, 4.632], [1.222, 9.69, 9.636], [5.949, 9.319, 1.448], [3.089, 5.656, 2.618], [3.329, 2.668, 3.29], [2.393, 2.697, 2.352], [9.66, 2.611, 0.361], [1.586, 2.825, 9.312], [4.672, 7.07, 7.135], [0.763, 7.347, 2.298], [2.461, 5.162, 9.672], [2.434, 0.939, 7.979], [1.658, 7.401, 8.054], [0.705, 6.161, 3.236], [8.94, 5.496, 6.397], [8.818, 6.886, 4.601], [3.506, 0.24, 4.644], [0.747, 7.327, 9.099], [9.435, 8.45, 0.535], [3.746, 5.094, 9.269], [2.808, 1.562, 4.207], [9.551, 5.43, 2.561], [5.499, 5.708, 2.513], [4.33, 4.987, 2.784], [7.689, 5.561, 8.903], [1.429, 4.242, 9.489], [8.319, 1.296, 7.788], [8.965, 0.271, 7.137], [2.517, 1.015, 6.599], [5.963, 6.578, 7.128], [10.13, 5.211, 5.633], [5.816, 4.378, 8.491], [6.748, 6.894, 5.936], [9.983, 6.152, 9.322], [8.148, 7.252, 3.47], [7.338, 1.048, 8.762], [8.789, 9.149, 7.704], [4.981, 8.447, 5.118], [6.153, 8.113, 2.188], [2.39, 2.174, 5.641], [6.181, 7.713, 4.898], [4.459, 4.031, 8.693], [1.019, 2.825, 5.667], [6.422, 2.111, 8.997], [7.979, 8.94, 8.814], [8.28, 7.865, 9.774], [9.229, 2.351, 1.723], [9.855, 0.474, 5.929], [6.911, 8.117, 3.579]], "H": [[4.533, 3.834, 4.59], [9.17, 2.458, 5.993], [9.889, 4.947, 1.653], [6.36, 1.22, 1.896], [2.262, 3.376, 1.523], [4.895, 7.009, 0.914], [1.849, 6.535, 7.428], [8.651, 4.824, 7.183], [2.172, 6.068, 0.032], [6.41, 5.397, 3.023], [0.682, 0.065, 6.161], [9.124, 9.447, 0.872], [3.901, 0.354, 0.11], [4.042, 6.889, 7.987], [7.597, 3.176, 5.72], [3.141, 6.566, 2.034], [0.695, 7.143, 5.172], [9.495, 9.986, 5.116], [9.116, 4.731, 3.265], [1.925, 4.563, 3.997], [7.424, 7.687, 0.273], [6.573, 3.933, 4.424], [7.564, 9.687, 4.923], [7.258, 3.283, 1.734], [1.918, 9.668, 1.997], [5.375, 3.177, 3.203], [7.947, 10.03, 3.221], [8.461, 2.33, 7.512], [4.674, 0.761, 2.013], [5.96, 1.182, 4.2], [4.37, 5.939, 9.529], [3.133, 2.953, 5.862], [9.374, 8.315, 7.328], [1.685, 7.876, 2.1]]}}, "run_times": ["melt and quenches on learned NEPs in LAMMPS, and an anneal on PET-MAD-S 1.6, 6 runs (121 to 122 atoms): 5,834 to 12,672 s each on 4 vCPUs (AMD EPYC).", "r²SCAN+rVV10 relaxation in VASP, 6 runs (121 to 122 atoms): 311 to 1,664 s each on 16 vCPUs (AMD EPYC, Intel Xeon).", "r²SCAN response to a field in VASP (122 atoms): 3,336 s on 16 vCPUs (AMD EPYC).", "a step, with no result, 2 runs: 300 to 4,111 s each on 16 vCPUs (Intel Xeon).", "r²SCAN+rVV10 elastic constants in VASP, 6 runs (121 to 122 atoms): 596 to 1,223 s each on 16 vCPUs (AMD EPYC).", "HSE06 levels in VASP, 4 runs (121 to 122 atoms): 83 to 561 s each on 16 vCPUs (AMD EPYC, Intel Xeon).", "r²SCAN optical spectrum in VASP, 4 runs (121 to 122 atoms): 289 to 645 s each on 16 vCPUs (AMD EPYC, Intel Xeon).", "r²SCAN response to a field in VASP, with no result, 3 runs: 48 to 60 s each on 16 vCPUs (Intel Xeon)."]}